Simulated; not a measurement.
{"material": "A free film of monoclinic (P2₁/c) HfO2 with (-111) faces, 5 layers of cations thick, at its crystal's own lattice, with 1 × (H2O taken up) on each face of the cell", "series": ["A free film of monoclinic (P2₁/c) HfO2 with (-111) faces, 5 layers of cations thick, at its crystal's own lattice, with both faces ended alike. What changes is the ending.", "A free film of a compound in the phase monoclinic (P2₁/c) with (-111) faces, 5 layers of cations thick, at its crystal's own lattice, with 1 × (H2O taken up) on each face of the cell. What changes is the compound.", "A free film of monoclinic (P2₁/c) HfO2 with (-111) faces, 5 layers of cations thick, at its crystal's own lattice, with n × (H2O taken up) on each face of the cell. What changes is the number n.", "A free film of HfO2 with faces that come from the fluorite cube's {111}, 5 layers of cations thick, at its crystal's own lattice, with 1 × (H2O taken up) on each face of the cell. What changes is the phase and its face."], "method": "Plane-wave PAW DFT in VASP 6.6.1, with static nuclei and a 600 eV cutoff, on a neutral periodic film of Hf20O42H4 with 14 Å of vacuum and a dipole correction. It was cut from the crystal's r²SCAN+rVV10 structure (indexed on a cell of 5.087, 5.183 and 5.249 Å at 90.0°, 99.3° and 90.0°), with a face of 6.693 × 7.262 Å at 63.7°. Energies are on a 1×2 k-mesh that is shifted off Γ. Levels are on a 2×2 one with Γ, which can miss a band's edge, and so are HSE06's energies, as differences from r²SCAN+rVV10's. One-shot HSE06 is HSE06's energy and levels on r²SCAN+rVV10's orbitals, without self-consistency. There is no vibrational energy, substrate or electrode. The learned potential PET-MAD, with an electrostatic term of ours, relaxed 453 arrangements of a face on 1 cut of the crystal, with the inside held, and then 48 whole films. It also relaxed 1 start made from the forms that like films take at another thickness or strain, in a smaller cell or in a like compound. With steps from PET-MAD, r²SCAN+rVV10 relaxed 3 structures, and this is the lowest that keeps the phase. The others ended +0.05 and +0.09 eV from it. No larger cell was searched, and no other phase unless this film or a like one fell into it. Every atom was free, with no symmetry. The other functionals' values are single points on that structure and on its crystal's. By our own marks, a film keeps its phase if at most a twentieth of its middle layers' bonds break, as few are new, and as vectors they lie within 0.42 Å of the crystal's on average. A bond that moves by over 1.2 Å counts as broken.", "known_errors": ["r²SCAN+rVV10's adsorption energies of water, with no vibrations, against 10 heats measured on oxides' powders: 39% off on average (our mark is 25%), and 10 are too large in size; the changes between them are 59% off (mark 50%), and 26 of 33 go the right way. This missed our marks.", "r²SCAN+rVV10's adsorption energies of water and ammonia, with no vibrations, against 6 from thermal desorption off single faces of TiO2 and MgO: 24% off on average (our mark is 25%), and 5 are too large in size; the changes between them are 40% off (mark 50%), and 6 of 6 go the right way. This met our marks.", "r²SCAN+rVV10's surface energies with water, against 7 measured on powders: 62% off on average (our mark is 25%), and 0 are too large in size; the changes between them are 92% off (mark 50%), and 13 of 17 go the right way. This missed our marks.", "The crystals' ionisation energies in HSE06, one-shot or self-consistent, against 9 from photoemission on oxides and GaN: 7% off on average (our mark is 10%), and 3 are too large in size; the changes between them are 71% off (mark 50%), and 24 of 27 go the right way. This missed our marks.", "A search with twice the effort, from another seed, found a lower form, by over 0.02 J/m², in 3 of 34 films with an ending or moved ions that keep their phase. The largest gain was 0.09 J/m², or 8% of their mean surface energy.", "The records give the forms so found, but a film with no such start may have missed as much.", "With hydrogen on the faces, the levels depend on which of several nearly tied arrangements is lowest. In 33 of our first 94 watered films with several forms, those within 0.1 eV of each other differed by over 0.5 eV in the vacuum's step, and by up to 1.9 eV, or 30% of an ionisation energy.", "In PBEsol, Quantum ESPRESSO's energies for each area differ from VASP's by 1.1% on average, in 82 of our bare films.", "On average over the 348 of our bare HfO2 films that had both, one-shot HSE06 differs from self-consistent HSE06 by 0.3% in the energy for each area, +0.05 eV (+0.6%) in the ionisation energy and +0.13 eV (+2.5%) in the gap.", "Another code, our DFT code, with its own PAW files, puts the polar, antipolar and tetragonal crystals' r²SCAN+rVV10 energies over the monoclinic's within 2.1 meV per cation of VASP's, and within 3.5%."], "thickness_at_the_crystal's_density_nm": 1.57, "r²SCAN+rVV10_phase": "Of the 50 bonds that its middle has as cut, it has broken 0, and it has made 0 new. As vectors they lie 0.02 Å from the crystal's. The coordination there is 6.7. So it keeps its phase.", "energies": {"about": "The film's energy over that of its crystal and the gases, for the area of its two faces, so it's their mean. The cell takes up 2 H2O, as free molecules at 0 K.", "surface_energy_J_per_m2": {"r²SCAN+rVV10": 0.873, "r²SCAN": 0.698, "PBEsol": 0.644, "LDA": 0.714, "one-shot HSE06": 0.658, "spread_as_percent_of_the_main_value": 26}, "the_compound's_usual_phase": "monoclinic (P2₁/c)", "the_film's_energy_over_that_phase's_crystal_and_the_gases_meV_per_cation": {"r²SCAN+rVV10": 237.3, "r²SCAN": 189.9, "PBEsol": 175.1, "LDA": 194.1, "one-shot HSE06": 178.9}, "coverage": "2.30 × (H2O taken up) per nm²", "energy_of_the_change_from_the_bare_film_eV": {"for": "each (H2O taken up)", "r²SCAN+rVV10": -1.718, "r²SCAN": -1.534, "PBEsol": -1.453, "LDA": -1.856, "one-shot HSE06": -1.284, "methods_agree_on_the_sign": "yes"}}, "r²SCAN+rVV10_stress": {"about": "The film's stress beyond its crystal's, as the mean of its two faces. It's positive where a face would shrink, and x is along the cell's first axis.", "surface_stress_N_per_m": {"xx": 3.27, "yy": 2.77, "xy": 0.59}}, "levels_eV": {"the_top's_vacuum_over_the_bottom's": {"r²SCAN+rVV10": 0.0, "r²SCAN": 0.0, "PBEsol": 0.0, "LDA": 0.0}, "about_the_edges": "Against the vacuum beside each face. The film's own edges are its last filled and first empty levels, wherever in the film they lie. The crystal's edges are those of the bulk, placed by the mean potential at the middle layers' cations, so they leave out surface states and confinement.", "the_film's_own_edges": {"r²SCAN+rVV10": {"top": {"ionisation_energy": 6.46, "electron_affinity": 1.81}, "bottom": {"ionisation_energy": 6.46, "electron_affinity": 1.82}, "gap": 4.65}, "one-shot HSE06": {"top": {"ionisation_energy": 7.2, "electron_affinity": 1.35}, "bottom": {"ionisation_energy": 7.2, "electron_affinity": 1.35}, "gap": 5.85}}, "the_crystal's_edges": {"r²SCAN+rVV10": {"top": {"ionisation_energy": 6.45, "electron_affinity": 1.89}, "bottom": {"ionisation_energy": 6.45, "electron_affinity": 1.89}, "gap": 4.56}, "one-shot HSE06": {"top": {"ionisation_energy": 7.19, "electron_affinity": 1.43}, "bottom": {"ionisation_energy": 7.19, "electron_affinity": 1.43}, "gap": 5.75}}, "change_in_the_crystal's_ionisation_energy_from_the_bare_film_as_the_faces'_mean": {"r²SCAN+rVV10": -0.83, "one-shot HSE06": -0.83, "methods_agree_on_the_sign": "yes"}}, "r²SCAN+rVV10_structure": {"about": "Coordinations are Hoppe's effective ones, with their weighted bond lengths. An anion's charge is Bader's, with its hydrogens'. A face's anions are those down to 1.2 Å under its outer layer of cations.", "space_group_within_0.05_A": "P-1", "its_cut_leaves_two_like_faces": true, "the_crystal": {"coordination": 6.8, "bond_A": 2.125, "bader_charge_e": 2.65, "anions": ["4 O on 3 cations at 2.08 Å, -1.30 e", "4 O on 4 cations at 2.19 Å, -1.35 e"]}, "layers_of_cations_from_the_top": {"coordination": [6.5, 6.8, 6.7, 6.8, 6.5], "bond_A": [2.136, 2.125, 2.124, 2.125, 2.136], "bader_charge_e": [2.65, 2.66, 2.65, 2.66, 2.65]}, "spacings_between_them_A": [3.137, 3.139, 3.139, 3.137], "their_changes_from_the_crystal's_percent": [0.1, 0.1, 0.1, 0.1], "each_face's_anions_and_any_foreign_ones_inside": {"top": ["5 O on 3 cations at 2.12 Å, -1.31 e", "2 O on 4 cations at 2.18 Å, -1.34 e", "2 OH on 2 cations at 2.22 Å, -0.70 e"], "bottom": ["5 O on 3 cations at 2.12 Å, -1.31 e", "2 O on 4 cations at 2.18 Å, -1.34 e", "2 OH on 2 cations at 2.22 Å, -0.69 e"]}, "cell_A": [[6.693, 0.0, 0.0], [3.221, 6.509, 0.0], [0.0, 0.0, 30.6]], "fractional_positions": {"H": "0.2626 0.0287 0.7717; 0.7516 0.3304 0.7670; 0.9758 0.5469 0.2330; 0.4647 0.8486 0.2283", "O": "0.4087 0.9700 0.7586; 0.7981 0.2073 0.7498; 0.1564 0.3503 0.7297; 0.4064 0.5259 0.7213; 0.7377 0.8637 0.7181; 0.1286 0.8929 0.7008; 0.8010 0.5305 0.6829; 0.3597 0.0687 0.6734; 0.7069 0.1922 0.6663; 0.1040 0.5887 0.6425; 0.4562 0.7135 0.6320; 0.0124 0.2358 0.6240; 0.6988 0.8832 0.6093; 0.4203 0.2603 0.5941; 0.1030 0.9064 0.5814; 0.6615 0.4336 0.5745; 0.0201 0.5548 0.5623; 0.4063 0.9510 0.5402; 0.7607 0.0796 0.5284; 0.3203 0.6042 0.5210; 0.0023 0.2517 0.5077; 0.7255 0.6255 0.4923; 0.4074 0.2729 0.4789; 0.9670 0.7975 0.4716; 0.3214 0.9260 0.4598; 0.7075 0.3223 0.4377; 0.0662 0.4436 0.4255; 0.6246 0.9707 0.4186; 0.3074 0.6168 0.4058; 0.0287 0.9940 0.3907; 0.7151 0.6414 0.3760; 0.2713 0.1636 0.3680; 0.6237 0.2884 0.3575; 0.0205 0.6851 0.3337; 0.3678 0.8086 0.3266; 0.9265 0.3467 0.3171; 0.5988 0.9843 0.2991; 0.9897 0.0135 0.2819; 0.3211 0.3514 0.2787; 0.5711 0.5269 0.2703; 0.9294 0.6699 0.2502; 0.3187 0.9073 0.2414", "Hf": "0.5134 0.1862 0.7185; 0.0527 0.6466 0.7053; 0.4830 0.7631 0.7030; 0.0020 0.2043 0.6935; 0.8157 0.5728 0.6141; 0.3420 0.0209 0.6050; 0.7722 0.1241 0.6009; 0.3037 0.5722 0.5904; 0.1213 0.9402 0.5113; 0.6484 0.3860 0.5026; 0.0794 0.4911 0.4974; 0.6064 0.9370 0.4887; 0.4240 0.3049 0.4096; 0.9554 0.7530 0.3991; 0.3855 0.8562 0.3950; 0.9119 0.3044 0.3859; 0.7255 0.6729 0.3065; 0.2444 0.1141 0.2970; 0.6748 0.2306 0.2947; 0.2141 0.6911 0.2814"}}, "run_times": ["a crystal's r²SCAN+rVV10 relaxation in VASP, with steps from PET-MAD (12 atoms): 473 s on 16 vCPUs (AMD EPYC).", "a search of the faces with the learned potential PET-MAD, 5 runs (60 to 66 atoms): 218 to 354 s each on 16 vCPUs (AMD EPYC, Intel Xeon).", "a film's r²SCAN+rVV10 relaxation in VASP, with steps from PET-MAD, 4 runs (60 to 66 atoms): 564 to 847 s each on 16 vCPUs (AMD EPYC, Intel Xeon).", "relaxations with the learned potential PET-MAD, 3 runs (60 to 66 atoms): 39 to 51 s each on 8 vCPUs (AMD EPYC, Intel Xeon).", "a film's single points in VASP, in r²SCAN+rVV10, r²SCAN, PBEsol and the LDA, with Bader's charges by critic2, 2 runs (60 to 66 atoms): 738 to 879 s each on 16 vCPUs (AMD EPYC).", "a film's one-shot HSE06 single point in VASP, after one in r²SCAN+rVV10, 2 runs (60 to 66 atoms): 966 to 1,243 s each on 16 vCPUs (AMD EPYC, Intel Xeon).", "a crystal's single points in VASP, in r²SCAN+rVV10, r²SCAN, PBEsol and the LDA, with Bader's charges by critic2 (12 atoms): 213 s on 8 vCPUs (AMD EPYC).", "a crystal's one-shot HSE06 single point in VASP, after one in r²SCAN+rVV10, 2 runs (12 atoms): 135 to 283 s each on 8 vCPUs (AMD EPYC).", "a crystal's single points in VASP, in r²SCAN+rVV10, r²SCAN, PBEsol and the LDA, with Bader's charges by critic2 (12 atoms): 176 s on 16 vCPUs (AMD EPYC).", "a molecule's r²SCAN+rVV10 relaxation in VASP, and its single points in the other functionals (3 atoms): 457 s on 16 vCPUs (AMD EPYC)."]}